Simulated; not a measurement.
{"formula": "K3La2YO6", "space_group": "C2/m", "property": "band gap", "method": {"name": "HSE06, without phonons or spin–orbit coupling, but for the values that name the coupling", "program": "dft", "known_error": "In our tests on crystals other than halides to which it gave 4 to 6 eV, HSE06 missed 14 measured band gaps by 0.4 eV on average, nearly always too narrow, and 28 edges of absorption by as much, either way."}, "notes": ["HSE06's band edges were sought on its k-mesh, at points where the ground state's bands lie at or near their edges, and where its own levels pointed to a narrower gap. So a place that symmetry doesn't fix is usually taken from those bands, and is only rough.", "Coordinates of k are in the reciprocal axes of the conventional cell."], "values": {"band_gap_eV": 5.24, "gap_type": "indirect", "valence_top_at": "near k = (0.06, 0, 0.25)", "conduction_bottom_at": "zone-boundary point k = (0, 1, 0)", "least_direct_gap_eV": 5.31, "least_direct_gap_at": "zone-boundary point k = (0, 1, 0)", "band_gap_with_spin_orbit_eV": 5.23}, "structure": {"cell": {"a": 6.284, "b": 10.889, "c": 6.556, "beta": 108.62}, "sites": [["K", "2a", 0, 0, 0], ["K", "4g", 0, 0.3367, 0], ["La", "4h", 0, 0.1668, 0.5], ["Y", "2d", 0, 0.5, 0.5], ["O", "4i", 0.2451, 0, 0.6902], ["O", "8j", 0.2226, 0.3409, 0.6911]], "relaxed_in": "r²SCAN", "starting_structure": "a calculated one from the Alexandria database"}, "ground_state": {"method": "r²SCAN", "program": "dft", "energy_above_hull_meV_per_atom": 9, "band_gap_eV": 4.22, "magnetic_order": "none"}, "notes_on_the_results": {"notes": ["The gap with spin–orbit coupling is HSE06's, less the 0.01 eV that the coupling takes from the gap in r²SCAN on this structure."]}, "run_times": {"this_property": ["HSE06 single point with band energies (12 atoms, 3×3×3 k-mesh, bands at 6 k-points): 10 s on 16 vCPUs (AMD EPYC).", "r²SCAN+SOC single point with band energies (12 atoms, 45 k-points, with a search for the band edges over many further k-points): 28 s on 16 vCPUs (Intel Xeon).", "Together these used 10 vCPU-minutes.", "Of these, the runs added for a study of the band edges with spin–orbit coupling (methods run: r²SCAN+SOC) used 7.5 vCPU-minutes.", "A calculation may also rest on runs that weren't added for it."]}}